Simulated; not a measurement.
{"formula": "CrOCl", "space_group": "Pmmn", "property": "lattice thermal conductivity", "of": {"temperature_K": 300}, "method": {"name": "the phonons' Boltzmann equation with three-phonon, four-phonon and isotope scattering but none by spins, and wave-like tunnelling between branches, on forces from r²SCAN+U+rVV10", "program": "The DFT code, phono3py 4.13 and FourPhonon 1.3, with our own scripts for the force constants", "known_error": "In our test of r²SCAN+rVV10 near 300 K on 14 crystals of layers or chains, and none of molecules, it was typically a factor of 1.4 from the measured value, and mostly too high. None of those was a metal or a magnet, or held hydrogen."}, "notes": ["The conductivity is a mean over directions, for the perfect lattice as it is at 0 K, whether or not that survives to this temperature.", "The force constants were fitted to the forces in 156 randomly displaced supercells, with Born charges found by perturbation theory with PBEsol+U, on the crystal as relaxed in that, with a U of 2.8 eV on Cr.", "Across weak bonds the value is the least sure: in three layered crystals, other random supercells moved it by 11 to 24%, and the ratio of the best direction to the worst by up to 37%.", "The forces are those of the ferromagnetic state that was calculated, at 0 K. Heat that the spins carry is left out, and so is their scattering of phonons. That scattering would lower the lattice's part, above all where the spins are disordered. In our test at 300 K, MnF₂, MnO and MnTe, and NiO and Fe₂O₃ with a U, came out at 0.7 to 1.4 times their measured conductivities, but Cr₂O₃ at 3.4 times.", "The strongest bonds set the cubic forces' share, which says little of a loosely held atom.", "The carriers' medians are weighted by the heat that each mode carries, and that of the free path needn't be the product of the other two. These medians follow whichever modes still carry the heat, so more scattering can raise them.", "The carriers' speed along a direction is only its part that way, and the figures that name no direction are of the mean.", "Branches are counted from the lowest at each wavevector.", "The phonons' mesh has 1,995 wavevectors, and a listed mode's share of the heat is that of all its equivalent wavevectors together. The modes nearest Γ also stand for the longer waves that the mesh misses, so their shares, and those of the lowest frequencies, depend on the mesh.", "The grains' walls are taken to scatter every phonon. The values by axis within one grain include tunnelling.", "The crystal is taken as perfectly ordered, and any mixing of its elements on one kind of site, as in a solid solution, would usually lower the conductivity, and greatly if their masses differ widely.", "The heat capacity and the diffusivity too are the vibrations' alone.", "Wavevectors q are in the reciprocal axes of the conventional cell.", "The remaining notes are on the crystal's structure and ground state.", "In our tests on oxides, the gap in r²SCAN with a U missed measured ones by 0.5 eV on average, and was about as often too wide as too narrow.", "r²SCAN+U+rVV10 can choose the wrong magnetic order, or give one to a crystal that really has none."], "caution": "Some of these results are doubtful; see the notes after them.", "structure": {"origin_choice": 2, "cell": {"a": 3.19, "b": 3.858, "c": 7.706}, "sites": [["Cr", "2a", 0.25, 0.25, 0.1091], ["O", "2b", 0.25, 0.75, 0.0538], ["Cl", "2b", 0.25, 0.75, 0.6713]], "relaxed_in": "r²SCAN+U+rVV10 (U = 1 eV on Cr)", "starting_structure": "a calculated one from the Materials Project"}, "values": {"conductivity_W_per_m_K": 28, "conductivity_by_axis_W_per_m_K": {"a": 48, "b": 35, "c": 1.9}, "isotopically_pure_conductivity_W_per_m_K": 30, "conductivity_in_100_nm_grains_W_per_m_K": 15, "conductivity_by_axis_within_one_100_nm_grain_W_per_m_K": {"a": 25, "b": 18, "c": 0.86}, "frequency_below_which_heat_is_carried_in_100_nm_grains_cm-1": {"50%": 146, "90%": 345}, "percent_of_heat_by_the_lowest_three_branches_in_100_nm_grains": 50, "lattice_thermal_diffusivity_mm2_per_s": 14, "isochoric_heat_capacity_MJ_per_m3_K": 2.07, "heat_carriers": {"median_free_path_nm": 65, "median_speed_km_per_s": 3.9, "median_lifetime_ps": 15, "percent_of_heat_capacity_that_carries_half_the_heat": 2.3}, "heat_carriers_along_the_best_direction": {"median_speed_km_per_s": 3.6, "median_lifetime_ps": 15, "percent_of_heat_capacity_that_carries_half_the_heat": 1.6}, "heat_carriers_along_the_worst_direction": {"median_speed_km_per_s": 1.6, "median_lifetime_ps": 60, "percent_of_heat_capacity_that_carries_half_the_heat": 0.1}, "frequency_below_which_heat_is_carried_cm-1": {"50%": 86, "90%": 247}, "percent_of_heat_by_frequency_cm-1": {"0 to 50": 31, "50 to 100": 24, "100 to 150": 15, "150 to 200": 16, "200 to 250": 4, "250 to 300": 3, "300 to 350": 2, "350 to 400": 1, "over 400": 4}, "percent_of_heat_by_branch": {"1": 11, "2": 26, "3": 31, "4": 11, "5": 7, "6": 3, "7 to 18": 11}, "modes_that_carry_the_most_heat": [{"branch": 2, "at": "q = (1/19, 0, 0)", "equivalent_wavevectors": 2, "frequency_cm-1": 22, "speed_km_per_s": 3.9, "lifetime_ps": 1200, "percent_of_heat": 5.0}, {"branch": 2, "at": "q = (0, 1/15, 0)", "equivalent_wavevectors": 2, "frequency_cm-1": 24, "speed_km_per_s": 4.1, "lifetime_ps": 990, "percent_of_heat": 4.9}, {"branch": 3, "at": "q = (1/19, 0, 0)", "equivalent_wavevectors": 2, "frequency_cm-1": 41, "speed_km_per_s": 7.3, "lifetime_ps": 160, "percent_of_heat": 2.2}, {"branch": 3, "at": "q = (1/19, 0, 1/7)", "equivalent_wavevectors": 4, "frequency_cm-1": 43, "speed_km_per_s": 6.8, "lifetime_ps": 89, "percent_of_heat": 2.1}, {"branch": 3, "at": "q = (1/19, 1/15, 1/7)", "equivalent_wavevectors": 8, "frequency_cm-1": 57, "speed_km_per_s": 6.1, "lifetime_ps": 57, "percent_of_heat": 1.9}, {"branch": 3, "at": "q = (1/19, 1/15, 0)", "equivalent_wavevectors": 4, "frequency_cm-1": 56, "speed_km_per_s": 6.2, "lifetime_ps": 88, "percent_of_heat": 1.7}, {"branch": 2, "at": "q = (0, 1/15, 1/7)", "equivalent_wavevectors": 4, "frequency_cm-1": 27, "speed_km_per_s": 3.7, "lifetime_ps": 210, "percent_of_heat": 1.5}, {"branch": 2, "at": "q = (1/19, 0, 1/7)", "equivalent_wavevectors": 4, "frequency_cm-1": 25, "speed_km_per_s": 3.6, "lifetime_ps": 170, "percent_of_heat": 1.2}], "heat_capacity_weighted_anharmonic_linewidth_percent_of_frequency": 0.65, "cubic_forces_at_classical_thermal_displacements_percent_of_harmonic": 14, "four_phonon_percent_of_heat_carrying_phonons_scattering": 12, "tunnelling_percent_of_conductivity": 0}, "measured": ["Measured: thermal conductivity 21.6 W/(m K) (single crystal, in the basal plane, 300 K, frequency-domain thermoreflectance).", "Measured: thermal conductivity 2.18 W/(m K) (single crystal, along c, 300 K, frequency-domain thermoreflectance)."], "ground_state": {"method": "r²SCAN+U+rVV10", "program": "dft", "energy_above_hull_meV_per_atom": 24, "magnetic_order": "ferromagnetic", "kind_of_order_is_decided_in_this_method": false}, "notes_on_the_results": {"notes": ["The conductivity would be 16% higher without four-phonon scattering, and 4% lower in the relaxation-time approximation.", "Our own correction for the longest sound waves, which phono3py's mesh samples poorly, gives 10% of the conductivity.", "By the fitted force constants, the lowest optical mode at Γ is 102 cm⁻¹, moving the atoms mostly along b, with 98% of its kinetic energy on Cl; and the lowest mode of the waves that double the cell, at q = (0, 0, 1/2), is 29 cm⁻¹, moving the atoms mostly along b, with 55% of its kinetic energy on Cr, 28% on Cl and 17% on O. Under 40 cm⁻¹ the fit can be off by tens of cm⁻¹, and can hide a weak instability. A mode can be low because its atoms are heavy, so these shares needn't show which atom is held most loosely.", "A separate calculation of its harmonic spectrum, by frozen waves, found no imaginary mode at its own wavevectors.", "The remaining notes are on the crystal's structure and ground state.", "The magnetic order is undecided, since the lowest states are too close to rank with confidence.", "The gap depends on the order: in r²SCAN+U+rVV10 and on the same k-points, another state, with opposed spins and no net moment, has a gap that is 0.10 eV wider."]}, "run_times": {"this_property": ["Drawing of randomly displaced supercells: 1 s on 4 vCPUs (AMD EPYC).", "r²SCAN+U+rVV10 single point, 160 runs (spin-polarised): from 5 s (18 atoms, 20 k-points) to 22 s (30 atoms, 20 k-points) on 16 vCPUs, summing to 31 min.", "PBEsol+U single point (6 atoms, 100 k-points, spin-polarised): 5 s on 4 vCPUs (AMD EPYC).", "PBEsol+U relaxation (6 atoms, 100 k-points, spin-polarised, 9 steps): 19 s on 4 vCPUs (AMD EPYC).", "PBEsol+U relaxation (6 atoms, 378 k-points, spin-polarised, 2 steps): 6 s on 16 vCPUs (AMD EPYC).", "PBEsol+U single point with band energies, 3 runs (6 atoms, 378 k-points, spin-polarised): from 9 s (bands at 17 k-points) to 16 s (bands at 110 k-points) on 4 vCPUs (AMD EPYC), summing to 37 s.", "PBEsol+U DFPT permittivity and Born charges with their ground state (6 atoms, 168 k-points, further k-points of its own for the field's response, spin-polarised): 22 s on 16 vCPUs (AMD EPYC).", "phono3py and FourPhonon, phonon Boltzmann transport with three-phonon scattering and randomly sampled four-phonon processes, after a fit of force constants to given forces (6 atoms, 1,995 three-phonon q-points): 5.1 min on 16 vCPUs (AMD EPYC).", "Together these used 9.9 vCPU-hours."]}}